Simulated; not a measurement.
{"formula": "InAl2As3", "space_group": "Cc", "property": "point defect", "of": {"defect": "As on In's site"}, "method": {"name": "DD-RSH-CAM supercell at one k-point, with the atoms held where r²SCAN+rVV10 left them after a search in PBEsol, and corrected for its size", "program": "VASP 6.6.1, with our DFT code for the band gap and the permittivities, and pydefect 0.10.1 for the correction", "known_error": "This sort of defect wasn't checked systematically, but donors' levels deeper than 0.1 eV were 0.4 eV from measured ones on average, and anion vacancies' 0.2 eV."}, "notes": ["Charges from +2 to −2 were calculated, in a supercell of 48 atoms whose images lie 10.8 Å apart. There, at one mean-value k-point, away from Γ, VASP relaxed 17 defect structures with PBEsol, and then, with r²SCAN+rVV10, the best at each charge that the defect held. A relaxation stops, often at its first step in the second functional, once it is predicted to gain under 4 meV more in the first or 8 meV in the second, and that gain is counted. One that runs out of steps may have up to 50 meV left. The size correction (after Kumagai and Oba) uses a static permittivity of 11.4 to 11.6 by axis.", "Only the nearest neighbours are listed, so longer bonds may be left out.", "The remaining notes are on the crystal's structure and ground state.", "The gap in r²SCAN+rVV10 is typically 20 to 30% too narrow, by our tests."], "caution": "Some of these results are doubtful; see the notes after them.", "structure": {"cell": {"a": 7.094, "b": 12.304, "c": 7.09, "beta": 109.35}, "sites": [["In", "4a", 0, 0.0862, 0], ["Al", "4a", 0.0007, 0.2534, 0.5007], ["Al", "4a", 0.0006, 0.4172, 1], ["As", "4a", 0.1075, 0.4178, 0.3675], ["As", "4a", 0.1329, 0.2605, 0.8693], ["As", "4a", 0.1367, 0.0926, 0.3901]], "relaxed_in": "r²SCAN+rVV10", "starting_structure": "a calculated one from the Alexandria database"}, "values": {"host_band_gap_eV": 2.17, "stable_charges": [2, 1, 0, -1, -2], "transition_levels": [{"charges": "+2/+1", "above_valence_band_eV": 0.63, "below_conduction_band_eV": 1.54}, {"charges": "+1/0", "above_valence_band_eV": 1.03, "below_conduction_band_eV": 1.14}, {"charges": "0/-1", "above_valence_band_eV": 2.08, "below_conduction_band_eV": 0.1}, {"charges": "-1/-2", "above_valence_band_eV": 2.15, "below_conduction_band_eV": 0.02}]}, "ground_state": {"method": "r²SCAN+rVV10", "program": "our DFT code", "energy_above_hull_meV_per_atom": 3, "magnetic_order": "none"}, "notes_on_the_results": {"notes": ["VASP then ran DD-RSH-CAM on five of the defect's structures and on the perfect cell, with the atoms held. Those are the states that were stable in r²SCAN or might become so, and the hybrid hasn't tested any other charge. The valence-band top is the perfect cell's highest level, moved by r²SCAN's step from its k-point to the true top, and the gap of 2.2 eV is DD-RSH-CAM's by our DFT code. DD-RSH-CAM's share of exact exchange falls from 100% at short range to 11% at long range, which is the inverse of the crystal's electronic permittivity, and is half way between at 0.4 Å.", "As the Fermi level rises through the gap, the defect's charge goes from +2 to +1, then 0, then −1, then −2. (+2/+1) lies 0.63 eV above the valence-band top and 1.54 eV below the conduction-band bottom. (+1/0) lies 1.03 eV above the valence-band top and 1.14 eV below the conduction-band bottom. (0/−1) lies 2.08 eV above the valence-band top and 0.10 eV below the conduction-band bottom. (−1/−2) lies 2.15 eV above the valence-band top and 0.02 eV below the conduction-band bottom.", "Counting from the valence-band top, the study from r²SCAN+rVV10's energies, in HSE06's gap of 2.0 eV, has (+2/+1) at 0.42 eV; (+1/0) at 0.86 eV; (0/−1) at 1.93 eV; (−1/−2) at 2.04 eV. That puts (+2/+1) 1.62 eV, (+1/0) 1.18 eV, (0/−1) 0.10 eV and (−1/−2) 0.00 eV below HSE06's conduction-band bottom.", "At a charge of +2, it has 4 As at 2.47 to 2.52 Å, where In had 4 As at 2.62 Å. At a charge of +1, with one unpaired electron and 81% of the atoms' spin on five As, it has 4 As at 2.52 to 2.59 Å, where In had 4 As at 2.62 Å. At a charge of 0, it has 4 As at 2.57 to 2.72 Å, where In had 4 As at 2.62 Å. At a charge of −1, with one unpaired electron and 58% of the atoms' spin on one As, it has 4 As at 2.56 to 2.92 Å, where In had 4 As at 2.62 Å, and lies 0.6 Å off the site. At a charge of −2, it has 3 As at 2.55 to 2.65 Å, where In had 4 As at 2.62 Å (of which 1 As is now 3.22 Å away), and lies 0.9 Å off the site.", "That near the conduction-band bottom, and at so high a charge, (−1/−2) may not lie in the gap at all, given the error of the correction for the cell's size.", "The charge −1 is stable by only 0.03 eV, which is within this method's error, so it may not be stable at all."]}, "run_times": {"this_property": ["Our DFT code, r²SCAN DFPT permittivity and Born charges with their ground state (12 atoms, 60 k-points, 6×6×6 k-mesh for the density and further k-points of its own for the field's response): 7 s on one H100 GPU.", "Our DFT code, RPA@r²SCAN dielectric matrix at one q-point with its ground state (12 atoms, 3 k-points, 1,218 empty bands, 150 eV screening cutoff): 51 s on 16 vCPUs (Intel Xeon).", "Our DFT code, DD-RSH-CAM single point (12 atoms, 36 k-points): 1.9 min on 16 vCPUs (AMD EPYC).", "Our DFT code, DD-RSH-CAM's screened stand-in single point with band energies (12 atoms, 36 k-points, bands at 2 k-points): 1.9 min on 16 vCPUs (AMD EPYC).", "Our DFT code, r²SCAN single point, 2 runs (12 atoms): 22 s (36 k-points) and 24 s (135 k-points) on 4 vCPUs.", "Our DFT code, r²SCAN single point with band energies, 3 runs (12 atoms): from 26 s (4×4×4 k-mesh, bands at 4 k-points) to 30 s (36 k-points, bands at 64 k-points) on 4 vCPUs (Intel Xeon), summing to 83 s.", "Our DFT code, HSE06 single point with band energies (12 atoms, 36 k-points, bands at 2 k-points): 85 s on 16 vCPUs (AMD EPYC).", "Our DFT code, r²SCAN DFPT Γ-point phonons, permittivity and Born charges with their ground state (12 atoms, 60 k-points, 6×6×6 k-mesh for the density and further k-points of its own for the field's response): 10 min on 4 vCPUs (Intel Xeon 6975P-C).", "pydefect, finite-size charge corrections, 20 runs: 2 to 4 s each on 4 vCPUs, summing to 47 s.", "Its runs, timed or not, include those on the perfect crystal, and the semilocal search for the defect's structures."]}}